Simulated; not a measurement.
{"formula": "YZn12", "space_group": "I4/mmm", "property": "optical response and colour of a metal", "method": {"name": "r²SCAN", "program": "dft", "known_error": "In our tests on 21 metals, its reflectance near 633 nm missed the measured one by 4 percentage points in the median, but by 19 to 28 in copper, TiN and AuAl₂, and in an earlier test by 38 in VN."}, "notes": ["The spectrum is that of independent particles, without local fields or spin–orbit coupling. The free electrons' damping isn't calculated, but taken as 0.1 eV. The transitions between bands are smeared by 0.1 eV, and their lifetimes, which would smooth peaks and dips, are left out.", "A reflectance is a flat surface's at normal incidence, and the colour is that of its mirror reflection in daylight. They and ε are means over polarisations. The film is free-standing and has that mean ε, and the sunlight is AM1.5G. The sphere is far smaller than the wavelength, and a value for a range is a mean over photon energy. The dip is the lowest clear local minimum from 390 to 750 nm, and its place is only rough.", "The lowest plasmon is taken as the first energy at which ε₁ rises through zero with an ε₂ under 2, or under 5 if that zero is sharp. The strongest peak of energy loss can lie far higher. Over 8 eV ε₁ often grazes zero, so the plasmon can be many eV wide, and another zero could have counted. Its energy hasn't been tested against measurement."], "values": {"unscreened_plasma_energy_of_free_electrons_eV": 5.91, "least_unscreened_plasma_energy_over_polarisations_eV": 5.12, "polarisation_of_plasmon_and_onset": "along c", "lowest_plasmon_eV": 12.29, "interband_onset_eV": null, "reflectance_percent": {"450 nm": 71, "550 nm": 67, "633 nm": 61, "650 nm": 60}, "permittivity_at_633_nm": {"ε1": 3.9, "ε2": 36}, "dip_in_reflectance": {"wavelength_nm": 670, "reflectance_percent": 60}, "interband_ε2": {"0.5 eV": 57, "0.75 eV": 52, "1 eV": 44, "1.25 eV": 31, "1.5 eV": 30, "2 eV": 37, "3 eV": 19, "5 eV": 4.6}, "colour_CIELAB": {"L*": 85, "a*": -3, "b*": -4, "C*": 5}, "sunlight_absorbed_by_an_opaque_piece_percent": 32, "daylight_through_a_10_nm_film_percent": 10, "width_of_hyperbolic_range_eV": 0.0, "absorption_of_a_small_sphere_in_water_um2_per_um3": {"400 to 700 nm": 8.0, "700 to 1350 nm": 3.9}, "mean_interband_ε2_from_800_to_2500_nm": 42}, "structure": {"cell": {"a": 8.769, "c": 5.099}, "sites": [["Y", "2a", 0, 0, 0], ["Zn", "8f", 0.25, 0.25, 0.25], ["Zn", "8i", 0.3546, 0, 0], ["Zn", "8j", 0.2821, 0.5, 0]], "relaxed_in": "r²SCAN", "starting_structure": "a measured one from the Crystallography Open Database"}, "ground_state": {"method": "r²SCAN", "program": "dft", "energy_above_hull_meV_per_atom": 0, "magnetic_order": "none"}, "notes_on_the_results": {"notes": ["The free electrons' plasma energy is 5.91 eV (5.1 across c and 7.2 along c). The plasmon is given for light polarised along c, where the crystal conducts best. That polarisation's ε₁ first rises through zero at 2.00 eV, but with an ε₂ of 25 that is too damped to count as a plasmon. The lowest zero that is sharp, or has little loss, is the plasmon at 12.29 eV.", "Up to 8 eV, the mean ε₂ of the transitions between bands has a local peak of 40 at 2.2 eV. For light polarised along c, the ε₂ of the transitions between bands is already over 1 at 0.3 eV, the lowest energy that is looked at, so no onset is given. A clear window, in which it stays under 1 just above the plasmon, is looked for only where the plasmon lies under 5 eV.", "At 633 nm, by axis, ε is 6.5 + 41i across c and −1.1 + 24i along c. Depending on the polarisation, it reflects 63% across c and 58% along c, a contrast of 5 points.", "The absorption of a small sphere of it in water has no strong, clear peak between 0.5 and 5 eV, but rises to 64 μm² per μm³ by 5 eV. The sphere's plasmon needs ε₁ near −3.5 and a small ε₂.", "From 1.40 eV to 1.99 eV, ε₁ is negative for one polarisation and positive for another, and that is the widest of several such stretches. But to count as hyperbolic it has to be larger in size than ε₂ in both, and no such range is 0.05 eV wide. Within that stretch it comes nearest at 1.82 eV, where ε is 6.5 + 35i across c and −4.6 + 24i along c."]}, "run_times": {"this_property": ["r²SCAN single point with independent-particle optics (13 atoms, 320 k-points, 65 empty bands): 35 min on 4 vCPUs (Intel Xeon)."]}}